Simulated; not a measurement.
{"formula": "Ni2GeF8", "space_group": "C2/m", "property": "magnetic ground state among collinear orders", "method": {"name": "r²SCAN+U (U = 2.4 eV on Ni)", "program": "dft", "known_error": "On oxides and halides with a U in our tests, it told rightly whether a magnet has a net moment or is an antiferromagnet in 158 of 184, missed measured ordered moments by 0.3 μB on average, and gave an order to 10 of 11 that really have none. Its competing phases and elements may have used any of our builds. Put on one zero, their energies agreed within 0.13 meV per atom in nine of ten, but about one magnetic run in fifty ended in another state."}, "notes": ["The moments are spins alone, and a site's is that within a sphere whose radius is about 0.4 of its atom's shortest bond.", "A label such as F2 counts that element's sites, in the structure's order.", "In our tests on five chlorides and bromides, the gap in r²SCAN with a U was up to 1.5 eV too narrow. We have tested no fluoride, whose gap may be several eV too narrow."], "caution": "Some of these results are doubtful; see the notes after them.", "values": {"magnetic_order": "antiferromagnetic", "kind_of_order_is_decided_in_this_method": true, "net_moment_μB_per_formula_unit": 0.0, "site_moments_μB": {"Ni": [1.75, -1.75], "F2": [0.04, -0.04]}, "list_of_orders": [{"order": "the ground state's order (spins opposed in none of the Ni–Ni pairs at 2.94 Å, all at 3.04 Å, all at 4.19 Å and half at 4.51 Å)", "energy_meV_per_magnetic_atom": -15.9}, {"order": "spins opposed in all of the Ni–Ni pairs at 2.94 Å, none at 3.04 Å, all at 4.19 Å and half at 4.51 Å", "energy_meV_per_magnetic_atom": -15.8}, {"order": "spins opposed in none of the Ni–Ni pairs at 2.94 Å, all at 3.04 Å, all at 4.19 Å and all at 4.51 Å", "energy_meV_per_magnetic_atom": -15.4}, {"order": "spins opposed in all of the Ni–Ni pairs at 2.94 Å, none at 3.04 Å, all at 4.19 Å and none at 4.51 Å", "energy_meV_per_magnetic_atom": -15.2}, {"order": "parallel spins", "energy_meV_per_magnetic_atom": 0}]}, "structure": {"cell": {"a": 8.889, "b": 6.568, "c": 4.193, "beta": 89.7}, "sites": [["Ni", "4i", 0.3803, 0, 0.2429], ["Ge", "2a", 0, 0, 0], ["F", "4i", 0.1585, 0, 0.2634], ["F", "4i", 0.3976, 0, 0.7434], ["F", "8j", 0.0971, 0.1942, 0.7741]], "relaxed_in": "r²SCAN+U (U = 2.4 eV on Ni)", "starting_structure": "a calculated one from the Alexandria database"}, "ground_state": {"method": "r²SCAN+U", "program": "dft", "energy_above_hull_meV_per_atom": 74}, "notes_on_the_results": {"notes": ["By their coarse meshes of k-points, the list's energies can be several meV off.", "Spins are parallel out to 2.94 Å, and opposed in all of the Ni–Ni pairs at 3.04 Å and in all at 4.19 Å. The spins form (1 1 −1) layers 0.9 to 2.4 Å apart, two up and two down. The pairs that F bridges at over 140° are Ni–F–Ni at 4.19 Å (172°), all opposed.", "This is the lowest state found from 13 collinear starts. The list's distances and energies, per Ni, are from rougher runs with fewer k-points, on the structure relaxed from parallel spins. With the full k-points, and relaxed only where that promised a gain, this state lies 15.9 meV per Ni below parallel spins. Relaxing this order promised next to no gain, so its structure is the one to which the parallel start relaxed. The list leaves out further states, from −14.6 up."]}}